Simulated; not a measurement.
{"formula": "C9H11Cu2N15", "space_group": "P-1", "property": "surface energy and band edges", "of": {"face": "(0 0 1)", "termination": "HN, with N at 0.31 Å beneath it as cut"}, "method": {"name": "r²SCAN+rVV10 on a slab, with HSE06 for the band edges that are marked so", "program": "dft", "known_error": "Magnets with a gap are untested, and on ten faces of other crystals ionisation energies were on average 0.8 eV too low in r²SCAN and 0.4 eV off in HSE06, and up to 1.7 and 1.1 too low."}, "notes": ["The slab was started in the crystal's magnetic order, and no other was tried at the face.", "The band edges are the crystal's own, and leave out the face's states in the gap.", "Layers, chains or molecules can stay where the learned potential left them, with forces under the limit, so the outer atoms' moves are unsure.", "The moments are sizes, for each element's outermost atoms, however deep those lie. Each is within a sphere whose radius is about 0.4 of its atom's shortest bond, so a change in that bond at the face changes the value by that alone.", "The cut breaks 3.3 Cu–N (2.03 Å) bonds per nm², for the two new faces together.", "The slab's atoms weren't shaken in DFT, so any distortion that orders the orbitals at the face may have been missed. In our tests with a U on six faces whose ions have a choice of orbitals, shaking lowered two surface energies, by 12 and 23%.", "The slab is bare and stoichiometric. A learned potential (PET-OMat) chose its cut and starting positions, from which r²SCAN+rVV10 relaxed it, with its middle held. A reconstruction may have been missed.", "The remaining notes are on the crystal's structure and ground state.", "r²SCAN makes azides too stable beside N₂. So an azide can seem stable though the real one would release energy by giving off N₂.", "Without a U, the gap in r²SCAN+rVV10 of a compound with moments on an open d shell can be several times too narrow.", "r²SCAN+rVV10 can choose the wrong magnetic order, or give one to a crystal that really has none."], "values": {"surface_energy_J_per_m2": 0.24, "ionisation_energy_eV": 6.12, "electron_affinity_eV": 4.77, "ionisation_energy_hse06_eV": 6.93, "electron_affinity_hse06_eV": 3.8, "gap_at_face_eV": 1.09, "filled_surface_states_above_valence_top_eV": 0.26, "tensile_surface_stress_averaged_over_directions_N_per_m": -0.1, "outer_atoms_move_out_from_slab_middle_A": {"H": -0.07, "N": -0.28}, "moment_within_spheres_of_topmost_atoms_μB": {"Cu": 0.51}, "their_moment_within_spheres_in_the_crystal_μB": {"Cu": 0.61}}, "structure": {"cell": {"a": 7.548, "b": 8.491, "c": 12.72, "alpha": 84.84, "beta": 80.42, "gamma": 72.65}, "sites": [["Cu", "2i", 0.1604, 0.042, 0.4139], ["Cu", "2i", 0.3103, 0.5445, 0.0826], ["C", "2i", 0.0152, 0.1917, 0.9861], ["C", "2i", 0.1062, 0.3815, 0.8858], ["C", "2i", 0.1801, 0.387, 0.3939], ["C", "2i", 0.2069, 0.1426, 0.9711], ["C", "2i", 0.2119, 0.2887, 0.2384], ["C", "2i", 0.2246, 0.4996, 0.3179], ["C", "2i", 0.2771, 0.2248, 0.6506], ["C", "2i", 0.4451, 0.9644, 0.6462], ["C", "2i", 0.4617, 0.2161, 0.6192], ["N", "2i", 0.0461, 0.659, 0.0676], ["N", "2i", 0.1077, 0.8614, 0.5191], ["N", "2i", 0.1103, 0.9404, 0.2625], ["N", "2i", 0.1721, 0.2543, 0.3429], ["N", "2i", 0.2034, 0.7262, 0.5449], ["N", "2i", 0.2297, 0.8606, 0.2017], ["N", "2i", 0.2444, 0.4363, 0.2195], ["N", "2i", 0.2609, 0.2648, 0.9083], ["N", "2i", 0.2704, 0.0651, 0.6676], ["N", "2i", 0.2567, 0.7275, 0.7889], ["N", "2i", 0.2915, 0.5978, 0.5698], ["N", "2i", 0.3363, 0.6591, 0.8566], ["N", "2i", 0.349, 0.7794, 0.1402], ["N", "2i", 0.4168, 0.5872, 0.929], ["N", "2i", 0.4345, 0.9476, 0.3834], ["H", "2i", 0.0807, 0.8696, 0.9688], ["H", "2i", 0.107, 0.4911, 0.8361], ["H", "2i", 0.1506, 0.0315, 0.694], ["H", "2i", 0.1572, 0.3912, 0.4795], ["H", "2i", 0.1528, 0.3284, 0.6623], ["H", "2i", 0.2152, 0.2077, 0.1769], ["H", "2i", 0.2427, 0.6187, 0.3267], ["H", "2i", 0.3063, 0.0333, 0.9991], ["H", "2i", 0.3987, 0.2618, 0.8815], ["H", "2i", 0.4793, 0.8317, 0.6513], ["H", "2i", 0.4777, 0.6836, 0.4013]], "relaxed_in": "r²SCAN+rVV10", "starting_structure": "a measured one from the Crystallography Open Database", "slab": {"atoms": 148, "thickness_A": 25.1, "surface_cell": {"a": 7.55, "b": 8.49, "gamma": 72.7}}}, "ground_state": {"method": "r²SCAN+rVV10", "program": "dft", "energy_above_hull_meV_per_atom": 306, "magnetic_order": "antiferromagnetic"}, "notes_on_the_results": {"notes": ["The remaining notes are on the crystal's structure and ground state.", "Its volume ends 6% smaller than in the measured structure from which it began. The calculation leaves out thermal and zero-point expansion."]}, "run_times": {"this_property": ["The learned potential PET-OMat, first guess at the structure, which DFT may not use (74 atoms): 51 s on 4 vCPUs (AMD EPYC).", "The learned potential PET-OMat, screening and relaxations of candidate slabs, 8 runs: from 10 s (at most 96 atoms) to 15 min (at most 200 atoms, 7 faces) on 16 vCPUs, summing to 47 min.", "r²SCAN+rVV10 relaxation in a fixed cell, 6 runs (spin-polarised, cell with vacuum): from 99 s (74 atoms, 6 k-points, 14 steps) to 23 min (222 atoms, 6 k-points, 15 steps) on 16 vCPUs (Intel Xeon), summing to 84 min.", "r²SCAN+rVV10 relaxation in a fixed cell (222 atoms, 15 k-points, spin-polarised, cell with vacuum, 11 steps): 19 min on 32 vCPUs (Intel Xeon).", "r²SCAN+rVV10 single point, 14 runs (spin-polarised): from 26 s (74 atoms, 4 k-points, cell with vacuum) to 15 min (148 atoms, 32 k-points, cell with vacuum) on 16 vCPUs, summing to 65 min.", "r²SCAN+rVV10 single point, 2 runs (222 atoms, 32 k-points, spin-polarised, cell with vacuum): 14 to 31 min each on 32 vCPUs (Intel Xeon).", "r²SCAN+rVV10 single point with band energies, 3 runs (spin-polarised): from 1.7 min (74 atoms, 12 k-points, bands at 1 k-point) to 8.5 min (222 atoms, 8 k-points, bands at 17 k-points, cell with vacuum) on 16 vCPUs (Intel Xeon), summing to 16 min.", "r²SCAN+rVV10 single point with band energies (222 atoms, 32 k-points, bands at 17 k-points, spin-polarised, cell with vacuum): 18 min on 32 vCPUs (Intel Xeon).", "HSE06 single point with band energies (74 atoms, 12 k-points, bands at 1 k-point, spin-polarised): 94 s on 32 vCPUs (Intel Xeon).", "HSE06 single point, 2 runs (spin-polarised, cell with vacuum): 1.7 min (74 atoms, 4 k-points) and 36 min (148 atoms, 6 k-points) on 16 vCPUs (Intel Xeon).", "HSE06 single point (148 atoms, 6 k-points, spin-polarised, cell with vacuum): 18 min on 32 vCPUs (Intel Xeon).", "Together these used 121 vCPU-hours.", "These runs were for 4 cuts of its faces together."]}}